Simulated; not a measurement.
{"formula": "Co6Ge2C", "space_group": "P4/mmm", "property": "plasma frequency and Fermi velocity", "method": {"name": "r²SCAN", "program": "The DFT code and BoltzTraP2 26.3.1", "known_error": "In our tests on 28 metals, its plasma frequencies missed the measured ones by 13% in the median and were mostly too high, most of all in the magnets Fe and FeSn, at 1.7 and 2.6 times the measured."}, "notes": ["BoltzTraP2 interpolated the bands from 495 irreducible k-points. The sums over the Fermi surface are at 300 K, without spin–orbit coupling. The plasma frequency is Drude's, unscreened. All electrons are taken to have one mean free path λ, which isn't calculated. Correlations that make electrons heavier are left out.", "These are the figures of the magnetic order that is given, and can change much with that order.", "The remaining notes are on the crystal's structure and ground state.", "r²SCAN puts the magnetic metals Cr, Fe and Co too low in energy beside many of their compounds, so one that has been made can seem unstable, most of all where that element is among its competing phases.", "r²SCAN can give a metal moments that are too large, or that the real one lacks, and can choose the wrong order."], "caution": "The crystal's structure or ground state is in some doubt; see the notes after the results.", "values": {"plasma_frequency_eV": 3.42, "rms_fermi_velocity_1e5_m_per_s": 3.35, "resistivity_times_mean_free_path_1e-16_ohm_m2": 15.3, "lowest_plasma_frequency_eV": 3.31, "highest_plasma_frequency_eV": 3.62, "resistivity_times_mean_free_path_along_best_axis_1e-16_ohm_m2": 13.5, "resistivity_times_mean_free_path_along_worst_axis_1e-16_ohm_m2": 16.4, "spin_polarisation_of_current_percent": 39}, "structure": {"cell": {"a": 3.69, "c": 7.178}, "sites": [["Co", "2e", 0, 0.5, 0.5], ["Co", "2f", 0, 0.5, 0], ["Co", "2g", 0, 0, 0.259], ["Ge", "2h", 0.5, 0.5, 0.2552], ["C", "1a", 0, 0, 0]], "relaxed_in": "r²SCAN", "starting_structure": "a calculated one from the Alexandria database"}, "ground_state": {"method": "r²SCAN", "program": "dft", "energy_above_hull_meV_per_atom": 173, "magnetic_order": "ferrimagnetic", "kind_of_order_is_decided_in_this_method": false}, "notes_on_the_results": {"notes": ["The plasma frequency is 3.31 eV in the ab plane and 3.62 along c, with a root mean square of 3.42.", "The resistivity times λ is 16.4 × 10⁻¹⁶ Ω m² in the ab plane and 13.5 along c, with a harmonic mean of 15.3.", "The mean plasma frequency is 2.85 eV for the majority spin and 1.88 eV for the minority spin, which add in squares. In these sums the two spins have 0.18 and 0.25 states per eV and atom, with root-mean-square velocities of 4.30 and 2.43 × 10⁵ m/s. With one relaxation time, the current's spin polarisation is 39%, in favour of the majority spin.", "The remaining notes are on the crystal's structure and ground state.", "The magnetic order is undecided, since the lowest states are too close to rank with confidence."]}, "run_times": {"this_property": ["r²SCAN single point with band energies, 5 runs (9 atoms, 968 k-points, spin-polarised): from 16 s (bands at 90 k-points) to 27 s (bands at 320 k-points) on 16 vCPUs (AMD EPYC), summing to 1.8 min.", "BoltzTraP2, band interpolation and Boltzmann transport, 3 runs (9 atoms, 12 bands): from 7 s (495 irreducible k-points) to 8 s (196 irreducible k-points) on 4 vCPUs (AMD EPYC), summing to 23 s.", "Together these used 30 vCPU-minutes."]}}